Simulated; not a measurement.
{"formula": "NiPtZn2", "space_group": "I4/mmm", "property": "electric field gradients and quadrupole couplings", "method": {"name": "r²SCAN", "program": "our DFT code", "known_error": "These runs use's own PAW data, which differ from the ground state's."}, "notes": ["The gradients are for atoms at rest. Vzz is the tensor's principal value of largest size. A coupling is the size of eQVzz/h, for the isotope's tabulated quadrupole moment Q (Stone, IAEA, INDC(NDS)-0833, 2021).", "Spin–orbit coupling is left out, which can move the gradients at and beside Pt. In our tests it moved some heavy elements' by next to nothing, and Bi's in Bi₂Se₃ by over half.", "We haven't compared a gradient at Pt with measurement, so the known error doesn't cover it."], "caution": "Some of these results are doubtful; see the notes after them.", "structure": {"cell": {"a": 3.891, "c": 6.853}, "sites": [["Ni", "2a", 0, 0, 0], ["Pt", "2b", 0, 0, 0.5], ["Zn", "4d", 0, 0.5, 0.25]], "relaxed_in": "r²SCAN", "starting_structure": "a calculated one from the Open Quantum Materials Database"}, "values": {"sites": {"Ni": {"Vzz_1e21_V_per_m2": 2.72, "asymmetry": 0.0, "isotope": "61Ni", "quadrupole_coupling_size_MHz": 10.7, "highest_NQR_line_MHz": 5.34}, "Pt": {"Vzz_1e21_V_per_m2": 14.3, "asymmetry": 0.0, "Vzz_axis": "along c"}, "Zn": {"Vzz_1e21_V_per_m2": -2.16, "asymmetry": 0.0, "isotope": "67Zn", "quadrupole_coupling_size_MHz": 6.38, "highest_NQR_line_MHz": 1.91}}}, "ground_state": {"method": "r²SCAN", "program": "our DFT code", "energy_above_hull_meV_per_atom": 0, "magnetic_order": "none"}, "notes_on_the_results": {"notes": ["By Löwdin's projections in our DFT code, Pt's d orbitals hold 9.34 electrons, and dxy + dx²−y² − (dxz + dyz)/2 − dz² is −0.01, with z along the axis of Vzz. These counts move charge from anions to cations, so they compare only between sites with like neighbours, and to about 0.03 electron. A positive imbalance makes Vzz more positive, but uneven p orbitals, which aren't counted, often outweigh it.", "The gradient at Pt is what is left of large parts that cancel.", "The gradient at Ni is less sure than the known error says. In our repeats of gradients over 0.3 × 10²¹ V/m² that passed our other checks, our DFT code's and VASP's sizes differed by over a quarter at 17 of 48 sites of Ni, against 4% of the sites of most other elements.", "At Ni and Zn, a coarser mesh of k-points may change the gradient by up to a quarter, or by 0.04 × 10²¹ V/m² where it is small."]}, "run_times": {"this_property": ["Our DFT code, r²SCAN single point with electric field gradients (4 atoms, 19,200 k-points): 74 s on 4 vCPUs (Intel Xeon).", "Our DFT code, r²SCAN single point with electric field gradients on a coarser k-mesh as a check (4 atoms, 7,776 k-points): 23 s on 4 vCPUs (Intel Xeon).", "Our DFT code, r²SCAN single point (4 atoms, 4,000 k-points): 26 s on 4 vCPUs (AMD EPYC).", "Together these used 8.2 vCPU-minutes."]}}